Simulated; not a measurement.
{"formula": "ScTaP", "space_group": "Pnma", "property": "phonon spectrum", "method": {"name": "harmonic phonons by finite displacements in r²SCAN", "program": "The DFT code for the forces and phonopy 4.13 for the interpolation, with our own scripts for the force constants and sums", "known_error": "In our tests on crystals that r²SCAN makes metals without moments, the entropy at 298 K was typically 2% from the measured one and at worst 13% too low (13 crystals), the highest optical frequency at Γ, without any longitudinal shift, typically 4% and at worst 14% (14), and the zone's boundary wasn't tested."}, "notes": ["The force constants are from frozen waves at 8 distinct wavevectors, on a superlattice that is at least 7 Å across.", "The electrons are smeared by 0.15 eV, which weakens any anomaly that comes from the Fermi surface.", "On a superlattice under 10 Å across the displacements may be off by 5% or more, since it has few of the long waves on which they rest.", "The sums over the modes are given whether or not the crystal survives to each temperature, and leave out anharmonicity, thermal expansion and the electrons' part.", "The k-points can move a metal's low modes far: in our tests a denser mesh raised one by half in one metal, and made a large imaginary one real in another.", "An instability that the Fermi surface causes between the calculated wavevectors could be missed, as could a weak one to a uniform strain.", "The Debye temperature is that of a Debye spectrum with the same mean frequency, and can lie far from the usual one, which rests on the sound waves.", "The dispersion's lines are in the reciprocal axes of the conventional cell, and run from Γ up to the wave that doubles the primitive cell. A point with * is interpolated, which is least sure for the lowest branches, and can make a real mode imaginary. On a superlattice under 10 Å across, a low mode with * can be off by half or more, as one was in our test of HfVGe.", "Wavevectors q are in the reciprocal axes of the conventional cell.", "The values leave out spin–orbit coupling."], "structure": {"cell": {"a": 6.904, "b": 3.566, "c": 8.253}, "sites": [["Sc", "4c", 0.0355, 0.25, 0.1639], ["Ta", "4c", 0.135, 0.25, 0.5565], ["P", "4c", 0.2613, 0.25, 0.8557]], "relaxed_in": "r²SCAN", "starting_structure": "a calculated one from the Alexandria database"}, "values": {"has_imaginary_modes": false, "highest_frequency_cm-1": 368, "optical_frequencies_at_gamma_cm-1": [103, 109, 122, 147, 151, 156, 161, 164, 181, 188, 205, 205, 206, 209, 212, 225, 230, 242, 242, 247, 248, 272, 284, 295, 300, 322, 335, 341, 347, 355, 364, 367, 367], "frequencies_at_zone_boundary_cm-1": {"q = (0, 0, 1/2)": [62, 62, 73, 73, 110, 110, 132, 132, 172, 172, 172, 172, 184, 184, 206, 206, 209, 209, 227, 227, 240, 240, 244, 244, 279, 279, 298, 298, 328, 328, 345, 345, 359, 359, 366, 366], "q = (1/2, 0, 0)": [75, 75, 86, 86, 103, 103, 152, 152, 153, 153, 178, 178, 190, 190, 200, 200, 220, 220, 226, 226, 234, 234, 240, 240, 283, 283, 299, 299, 331, 331, 339, 339, 359, 359, 367, 367], "q = (1/2, 0, 1/2)": [84, 84, 96, 96, 128, 128, 132, 132, 143, 143, 178, 178, 193, 193, 193, 193, 221, 221, 231, 231, 232, 232, 232, 232, 283, 283, 298, 298, 335, 335, 337, 337, 359, 359, 366, 366], "q = (0, 1/2, 1/2)": [109, 109, 124, 124, 153, 153, 158, 158, 166, 166, 179, 179, 201, 201, 201, 201, 227, 227, 232, 232, 235, 235, 250, 250, 255, 255, 298, 298, 354, 354, 361, 361, 361, 361, 367, 367], "q = (0, 1/2, 0)": [110, 110, 126, 126, 149, 149, 152, 152, 172, 172, 173, 173, 200, 200, 208, 208, 220, 220, 233, 233, 234, 234, 247, 247, 254, 254, 298, 298, 353, 353, 359, 359, 360, 360, 368, 368], "q = (1/2, 1/2, 1/2)": [115, 115, 115, 115, 153, 153, 153, 153, 176, 176, 176, 176, 207, 207, 207, 207, 224, 224, 224, 224, 234, 234, 234, 234, 284, 284, 284, 284, 358, 358, 358, 358, 362, 362, 362, 362], "q = (1/2, 1/2, 0)": [115, 115, 115, 115, 151, 151, 151, 151, 173, 173, 173, 173, 212, 212, 212, 212, 219, 219, 219, 219, 231, 231, 231, 231, 283, 283, 283, 283, 355, 355, 355, 355, 364, 364, 364, 364]}, "dispersion_cm-1": {"(ζ, 0, 0)": {"ζ = 0": [0, 0, 0, 103, 109, 122, 147, 151, 156, 161, 164, 181, 188, 205, 205, 206, 209, 212, 225, 230, 242, 242, 247, 248, 272, 284, 295, 299, 322, 335, 341, 347, 355, 364, 367, 367], "ζ = 1/4*": [37, 46, 65, 107, 107, 109, 139, 154, 159, 160, 169, 176, 188, 197, 202, 212, 216, 221, 223, 229, 231, 241, 242, 242, 275, 291, 292, 300, 325, 336, 338, 345, 357, 362, 367, 367], "ζ = 1/2": [75, 75, 86, 86, 103, 103, 152, 152, 153, 153, 178, 178, 190, 190, 200, 200, 220, 220, 226, 226, 234, 234, 240, 240, 283, 283, 299, 299, 331, 331, 339, 339, 359, 359, 367, 367]}, "(0, ζ, 0)": {"ζ = 0": [0, 0, 0, 103, 109, 122, 147, 151, 156, 161, 164, 181, 188, 205, 205, 206, 209, 212, 225, 230, 242, 242, 247, 248, 272, 284, 295, 299, 322, 335, 341, 347, 355, 364, 367, 367], "ζ = 1/4*": [83, 88, 105, 106, 125, 138, 143, 154, 164, 169, 174, 182, 189, 201, 208, 211, 211, 221, 223, 227, 233, 234, 234, 242, 283, 283, 284, 296, 346, 348, 349, 351, 357, 362, 363, 366], "ζ = 1/2": [110, 110, 126, 126, 149, 149, 152, 152, 172, 172, 173, 173, 200, 200, 208, 208, 220, 220, 233, 233, 234, 234, 247, 247, 254, 254, 298, 298, 353, 353, 359, 359, 360, 360, 368, 368]}, "(0, 0, ζ)": {"ζ = 0": [0, 0, 0, 103, 109, 122, 147, 151, 156, 161, 164, 181, 188, 205, 205, 206, 209, 212, 225, 230, 242, 242, 247, 248, 272, 284, 295, 299, 322, 335, 341, 347, 355, 364, 367, 367], "ζ = 1/4*": [31, 38, 59, 89, 99, 124, 141, 147, 156, 166, 170, 178, 185, 196, 205, 207, 208, 210, 229, 232, 235, 244, 244, 246, 274, 283, 296, 299, 324, 333, 342, 346, 356, 363, 365, 367], "ζ = 1/2": [62, 62, 73, 73, 110, 110, 132, 132, 172, 172, 172, 172, 184, 184, 206, 206, 209, 209, 227, 227, 240, 240, 244, 244, 279, 279, 298, 298, 328, 328, 345, 345, 359, 359, 366, 366]}}, "density_of_states": {"bin_width_cm-1": 20, "percent_of_modes": [0, 0, 1, 1, 3, 6, 5, 8, 8, 6, 11, 15, 3, 4, 7, 0, 2, 12, 8]}, "mean_frequency_cm-1": 229, "mean_frequency_by_element_cm-1": {"Sc": 227, "Ta": 153, "P": 307}, "debye_temperature_of_the_mean_frequency_K": 440, "widest_gap_cm-1": 22, "branch_groups": [{"branches": 28, "range_cm-1": [0, 300], "kinetic_energy_percent": {"Ta": 41, "Sc": 41, "P": 17}}, {"branches": 8, "range_cm-1": [322, 368], "kinetic_energy_percent": {"P": 89}}], "zero_point_energy_meV_per_atom": 42.6, "vibrational_free_energy_meV_per_atom": {"50 K": 42, "100 K": 41, "200 K": 28, "298 K": 6, "600 K": -103, "1000 K": -306}, "vibrational_entropy_J_per_K_mol_atoms": {"50 K": 1.3, "100 K": 6.3, "200 K": 17.4, "298 K": 25.8, "600 K": 42.2, "1000 K": 54.8}, "isochoric_heat_capacity_J_per_K_mol_atoms": {"50 K": 3.6, "100 K": 11.6, "200 K": 19.7, "298 K": 22.3, "600 K": 24.2, "1000 K": 24.7}, "isochoric_specific_heat_at_298_K_J_per_g_K": 0.261, "mean_on_site_force_constant_N_per_m": {"Sc": 142, "Ta": 284, "P": 181}, "rms_displacement_along_one_axis_at_298_K_Å": {"Sc": 0.065, "Ta": 0.052, "P": 0.064}, "rms_displacement_along_one_axis_at_0_K_Å": {"Sc": 0.042, "Ta": 0.026, "P": 0.044}, "rms_displacement_by_axis_at_298_K_Å": {"Sc": {"a": 0.065, "b": 0.063, "c": 0.067}, "Ta": {"a": 0.052, "b": 0.054, "c": 0.049}, "P": {"a": 0.066, "b": 0.06, "c": 0.067}}}, "ground_state": {"method": "r²SCAN", "program": "dft", "energy_above_hull_meV_per_atom": 47, "magnetic_order": "none"}, "notes_on_the_results": {"notes": ["The zone's boundary is listed only where a wave doubles the cell. The softest mode there has 75% of its kinetic energy on Ta, 15% on Sc and 10% on P, and moves the atoms mostly along a. Ta moves furthest."]}, "run_times": {"this_property": ["r²SCAN single point (12 atoms, 320 k-points): 31 s on 4 vCPUs (Intel Xeon).", "r²SCAN single point, 50 runs: from 22 s (12 atoms, 320 k-points) to 96 s (24 atoms, 160 k-points) on 16 vCPUs, summing to 44 min.", "phonopy, phonon spectrum and thermal properties from given force constants (12 atoms): 2 s on 4 vCPUs (AMD EPYC).", "phonopy, phonon density of states from given force constants (12 atoms): 2 s on 4 vCPUs (AMD EPYC).", "phonopy, phonon dispersion from given force constants (12 atoms): 2 s on 4 vCPUs (AMD EPYC).", "Together these used 12 vCPU-hours."]}}